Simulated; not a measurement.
{"formula": "Ti2NbPd8", "space_group": "C2/m", "property": "plasma frequency and Fermi velocity", "method": {"name": "r²SCAN", "program": "The DFT code and BoltzTraP2 26.3.1", "known_error": "In our tests on 28 metals, its plasma frequencies missed the measured ones by 13% in the median and were mostly too high, most of all in the magnets Fe and FeSn, at 1.7 and 2.6 times the measured."}, "notes": ["BoltzTraP2 interpolated the bands from 2646 irreducible k-points. The sums over the Fermi surface are at 300 K, without spin–orbit coupling. The plasma frequency is Drude's, unscreened. All electrons are taken to have one mean free path λ, which isn't calculated. Correlations that make electrons heavier are left out."], "values": {"plasma_frequency_eV": 2.93, "rms_fermi_velocity_1e5_m_per_s": 3.28, "resistivity_times_mean_free_path_1e-16_ohm_m2": 20.7, "lowest_plasma_frequency_eV": 2.33, "highest_plasma_frequency_eV": 3.32, "resistivity_times_mean_free_path_along_best_axis_1e-16_ohm_m2": 14.8, "resistivity_times_mean_free_path_along_worst_axis_1e-16_ohm_m2": 33.5}, "structure": {"cell": {"a": 13.976, "b": 3.961, "c": 6.392, "beta": 109.42}, "sites": [["Ti", "4i", 0.2828, 0, 0.3405], ["Nb", "2a", 0, 0, 0], ["Pd", "4i", 0.1054, 0, 0.453], ["Pd", "4i", 0.1787, 0, 0.9138], ["Pd", "4i", 0.3548, 0, 0.8033], ["Pd", "4i", 0.4601, 0, 0.2688]], "relaxed_in": "r²SCAN", "starting_structure": "a calculated one from the Alexandria database"}, "ground_state": {"method": "r²SCAN", "program": "dft", "energy_above_hull_meV_per_atom": 60, "magnetic_order": "none"}, "notes_on_the_results": {"notes": ["The plasma frequency is 3.32 eV along b, 3.06 at 6° from a and 2.33 at 6° from the normal to the ab plane, with a root mean square of 2.93. On their own k-mesh, these sums have 0.46 states per eV and atom at the Fermi level.", "The resistivity times λ is 14.8 × 10⁻¹⁶ Ω m² along b, 21.2 at 4° from a and 33.5 at 4° from the normal to the ab plane, with a harmonic mean of 20.7."]}, "run_times": {"this_property": ["r²SCAN single point with band energies, 9 runs (11 atoms, 288 k-points): from 8 s (bands at 121 k-points) to 57 s (bands at 914 k-points) on 16 vCPUs, summing to 3.6 min.", "BoltzTraP2, band interpolation and Boltzmann transport, 4 runs (11 atoms, 5 bands): from 3 s (121 irreducible k-points) to 38 s (2,646 irreducible k-points) on 4 vCPUs (AMD EPYC), summing to 51 s.", "Together these used 60 vCPU-minutes."]}}